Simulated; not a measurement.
{"formula": "Gd3MoO7", "space_group": "P2_12_12_1", "property": "effective masses", "method": {"name": "r²SCAN+U without spin–orbit coupling or phonons, as the bare bands' conductivity masses, averaged over each edge's carriers at 300 K", "program": "The DFT code and BoltzTraP2 26.3.1"}, "notes": ["A carrier's mass is the harmonic mean over directions.", "The distance to the next band is the least at one k-point, among the states within 0.1 eV of the edge.", "Spin–orbit coupling on its heavy atoms can change the masses markedly.", "The moments are held in their order, which a real crystal may have lost at 300 K. Another order, even of nearly the same energy, can halve or double a heavy mass.", "These masses can depend strongly on the U, and with the same U two codes differed by a quarter in one of our tests. Real carriers in such a crystal may hop as small polarons, which are left out.", "Coordinates of k are in the reciprocal axes of the conventional cell.", "The remaining notes are on the crystal's structure and ground state.", "The gap in r²SCAN+U may be too narrow, but a U on Mo or W can also open a gap in a crystal that is really a metal.", "r²SCAN+U can choose the wrong magnetic order, or give one to a crystal that really has none."], "caution": "Some of these results are doubtful; see the notes after them.", "values": {"electron_mass_mₑ": 7.1, "electron_masses_by_direction_mₑ": {"along b": 2.8, "along c": 23, "along a": 50}, "electron_density_of_states_mass_mₑ": 7.5, "effective_density_of_conduction_states_at_300_K_per_cm3": 5.2e+20, "conduction_bottom_at": "zone-boundary point k = (0.5, 0, 0)", "distance_to_the_next_conduction_band_of_its_spin_eV": 0.0, "hole_mass_mₑ": 5.3, "hole_masses_by_direction_mₑ": {"along b": 2.3, "along c": 12, "along a": 23}, "hole_density_of_states_mass_mₑ": 7.6, "effective_density_of_valence_states_at_300_K_per_cm3": 5.3e+20, "valence_top_at": "near k = (0.28, 0.5, 0)", "distance_to_the_next_valence_band_of_its_spin_eV": 0.0}, "structure": {"cell": {"a": 7.488, "b": 7.473, "c": 10.57}, "sites": [["Gd", "4a", 0.0378, 0.0134, 0.2443], ["Gd", "4a", 0.1986, 0.2535, 0.5173], ["Gd", "4a", 0.2169, 0.2444, 0.9673], ["Mo", "4a", 0.0039, 0.4999, 0.7495], ["O", "4a", 0.0007, 0.7673, 0.3826], ["O", "4a", 0.038, 0.7484, 0.116], ["O", "4a", 0.0891, 0.2539, 0.7431], ["O", "4a", 0.1245, 0.5536, 0.6024], ["O", "4a", 0.1799, 0.9625, 0.6245], ["O", "4a", 0.1979, 0.5322, 0.8725], ["O", "4a", 0.2168, 0.961, 0.8725]], "relaxed_in": "r²SCAN+U (U = 2.7 eV on Mo)", "starting_structure": "a calculated one from the Materials Project"}, "ground_state": {"method": "r²SCAN+U", "program": "dft", "energy_above_hull_meV_per_atom": 3, "magnetic_order": "antiferromagnetic"}, "notes_on_the_results": {"on_the_method": {"known_error": "We have no test on magnets or on bands as narrow as its electrons' and holes', whose masses depend strongly on the functional and the U, and whose real carriers often hop as small polarons."}}, "run_times": {"this_property": ["r²SCAN+U single point with band energies, 8 runs (44 atoms, 72 k-points, spin-polarised): from 6.1 min (bands at 1 k-point) to 17 min (bands at 160 k-points) on 16 vCPUs (AMD EPYC), summing to 1.7 h.", "BoltzTraP2, band interpolation and Boltzmann transport (44 atoms, 12 bands, 219 irreducible k-points): 6 s on 4 vCPUs (AMD EPYC).", "Together these used 27 vCPU-hours."]}}